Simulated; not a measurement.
{"formula": "HgTaS2", "space_group": "R-3m", "property": "Bader charges", "method": {"name": "r²SCAN+rVV10, with Bader's analysis of the density", "program": "our DFT code", "known_error": "In our tests on over 100 crystals, our DFT code's and VASP's mean charges of an element differed by 0.01 e in the median, and by about 0.3 e at most, in perchlorates, where our DFT code's match a calculation with all the electrons."}, "notes": ["A Bader charge is not an oxidation state: in a salt it's usually smaller, and in an alloy it also counts how the atoms share the space.", "Our own script averages the atoms' charges, and gives any maximum of the density on a bond between two like atoms of a non-metal or metalloid to those atoms.", "Electrons between the atoms, as in an electride, count as an atom's unless the density has a maximum there.", "The values leave out spin–orbit coupling."], "caution": "The crystal's structure or ground state is in some doubt; see the notes after the results.", "values": {"mean_charges_e": {"Hg": 0.08, "Ta": 1.93, "S": -1.01}, "mean_basin_volumes_Å3": {"Hg": 28.9, "Ta": 12.1, "S": 22.3}}, "structure": {"cell": {"a": 3.344, "c": 26.531}, "sites": [["Hg", "3a", 0, 0, 0], ["Ta", "3b", 0, 0, 0.5], ["S", "6c", 0, 0, 0.2245]], "relaxed_in": "r²SCAN+rVV10", "starting_structure": "a calculated one from the Materials Project"}, "ground_state": {"method": "r²SCAN+rVV10", "program": "our DFT code", "energy_above_hull_meV_per_atom": 54, "magnetic_order": "none"}, "notes_on_the_results": {"notes": ["The remaining notes are on the crystal's structure and ground state.", "The crystal lies 54 meV per atom above another structure of this formula, one from Alexandria in space group C2."]}, "run_times": {"this_property": ["Our DFT code, r²SCAN+rVV10 single point with Bader charges (4 atoms, 2,646 k-points): 22 s on 4 vCPUs (AMD EPYC)."]}}